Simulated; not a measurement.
{"formula": "CuScSnS3", "space_group": "P2_1/m", "property": "relaxed structure and formation energy", "method": {"name": "r²SCAN", "program": "dft", "known_error": "On compounds other than oxides and halides in our tests, it missed measured formation enthalpies by 0.06 eV per atom and volumes by 1.6% on average. Its competing phases and elements may have used any of our builds. Put on one zero, their energies agreed within 0.13 meV per atom in nine of ten, but about one magnetic run in fifty ended in another state."}, "notes": ["A learned potential took the relaxation's first steps, and DFT finished it. No distortion of lower symmetry was looked for, except any that an order of spins or orbitals brings, so the crystal may be unstable against one.", "The values with spin–orbit coupling rest on a further run, with no atom moved. All the others leave it out.", "The hull is built from a list of measured and predicted phases of these elements, in the same method. Most of those were relaxed by a learned potential and then loosely by DFT, which in a few left the potential's cell as it was.", "In our tests the cohesive energies of 22 transition metals missed by 0.4 eV per atom on average, and a compound carries its elements' errors in proportion.", "A label such as S1 counts that element's sites, in the structure's order.", "The formation energy is relative to fcc Cu, hcp Sc (ferromagnetic in r²SCAN, unlike the real metal; the moments lower that metal by about 40 meV per Sc atom), grey Sn and orthorhombic S₈.", "Our list of phases has no other structure of this formula, so none was compared.", "r²SCAN puts Cu's and Ag's filled d levels too high, so such a compound's gap is typically 0.6 to 1.1 eV too narrow, and can close."], "caution": "Some of these results are doubtful; see the notes after them.", "values": {"formation_energy_eV_per_atom": -1.096, "energy_above_hull_meV_per_atom": 62, "cohesive_energy_eV_per_atom": 4.44, "band_gap_eV": 1.04, "gap_is_direct": false, "least_direct_gap_eV": 1.07, "density_g_per_cm3": 4.43, "volume_Å3_per_atom": 20.22, "magnetic_order": "none", "formation_energy_with_spin_orbit_eV_per_atom": -1.091, "band_gap_with_spin_orbit_eV": 1.03, "least_direct_gap_with_spin_orbit_eV": 1.06, "dimensions_of_bonding": 3, "is_polar": false, "nearest_neighbours_Å": {"Cu–S": 2.32, "Sc–S": 2.53, "Sn–S": 2.86}, "neighbours": {"Cu": "4 S (1 at 2.32, 2 at 2.34 and 1 at 2.41 Å), 2 Cu at 2.55 Å and 2 Sc at 3.06 Å [CuS₄ tetrahedron, angles 101 to 115°]", "Sc": "6 S (1 at 2.53, 2 at 2.59 and 3 at 2.64 Å) and 2 Cu at 3.06 Å [ScS₆ octahedron, angles 84 to 95°]", "Sn": "7 S at 2.86 to 3.06 Å", "S1": "1 Cu at 2.32 Å, 2 Sc at 2.59 Å and 3 Sn (1 at 2.94 and 2 at 3.06 Å)", "S2": "3 Sc at 2.64 Å and 2 Sn at 2.86 Å", "S3": "3 Cu (2 at 2.34 and 1 at 2.41 Å), 1 Sc at 2.53 Å and 2 Sn at 3.04 Å"}, "shortest_distances_of_other_pairs_Å": {"Cu–Sn": 3.34, "Sc–Sc": 3.78, "Sn–Sn": 3.78, "Sc–Sn": 3.94}, "lowest_mixture_of_other_formulas": [{"formula": "CuScS2", "space_group": "P3m1", "share_of_atoms": 0.667, "formation_energy_eV_per_atom": -1.493, "structure_is_from": "the Materials Project"}, {"formula": "SnS", "space_group": "Pnma", "share_of_atoms": 0.333, "formation_energy_eV_per_atom": -0.488, "structure_is_from": "the Materials Project"}], "energy_above_that_mixture_meV_per_atom": 62}, "structure": {"cell": {"a": 7.917, "b": 3.778, "c": 8.392, "beta": 104.85}, "sites": [["Cu", "2e", 0.085, 0.25, 0.0871], ["Sc", "2e", 0.6774, 0.25, 0.6667], ["Sn", "2e", 0.2023, 0.25, 0.7315], ["S", "2e", 0.1109, 0.25, 0.3688], ["S", "2e", 0.5574, 0.25, 0.3434], ["S", "2e", 0.7715, 0.25, 0.9791]], "relaxed_in": "r²SCAN", "before_relaxation": {"source": "a calculated one from the Open Quantum Materials Database", "space_group": "P2_1/m", "cell": {"a": 7.239, "b": 3.757, "c": 9.314, "beta": 106.95}, "sites": [["Cu", "2e", 0.085, 0.25, 0.0941], ["Sc", "2e", 0.6943, 0.25, 0.6587], ["Sn", "2e", 0.2616, 0.25, 0.798], ["S", "2e", 0.0592, 0.25, 0.3344], ["S", "2e", 0.5671, 0.25, 0.3665], ["S", "2e", 0.7386, 0.25, 0.9466]]}}, "notes_on_the_results": {"notes": ["The crystal's relaxation moved far from the starting structure.", "Through its 4 S, Cu shares edges with 2 Cu, 2 Sc and 3 Sn, and corners with 2 Cu (Cu–S–Cu 107°), 1 Sc and 3 Sn. Through its 6 S, Sc shares edges with 2 Cu, 4 Sc and 4 Sn, and corners with 1 Cu and 6 Sn. Through its 7 S, Sn shares faces with 2 Sn, edges with 3 Cu, 4 Sc and 2 Sn, and corners with 3 Cu and 6 Sc.", "No moments survive from a start with parallel spins.", "The band gap is indirect, from the zone-boundary point k = (0.5, 0, −0.5) to a point near k = (0.01, 0, 0.22). The least direct gap lies at a point near k = (0.02, 0, −0.21). Here k is in the reciprocal axes of the conventional cell."]}, "run_times": {"relaxation_and_ground_state": ["The learned potential PET-MAD, first guess at the structure, which DFT may not use (12 atoms): 9 s on 4 vCPUs (AMD EPYC).", "r²SCAN single point, 2 runs (12 atoms): 7 s (24 k-points) and 9 s (36 k-points, spin-polarised) on 4 vCPUs.", "r²SCAN relaxation, 2 runs (12 atoms, 36 k-points): 15 s (12 steps) and 16 s (5 steps) on 4 vCPUs.", "r²SCAN relaxation (12 atoms, 160 k-points, 3 steps): 9 s on 16 vCPUs (Intel Xeon).", "r²SCAN single point with band energies (12 atoms, 36 k-points, bands at 108 k-points): 6 s on 16 vCPUs (Intel Xeon).", "r²SCAN single point with band energies, 4 runs (12 atoms, 36 k-points): from 10 s (bands at 10 k-points) to 17 s (bands at 48 k-points) on 4 vCPUs (Intel Xeon), summing to 52 s.", "r²SCAN+SOC single point with band energies (12 atoms, 24 k-points, bands at 14 k-points): 8 s on 16 vCPUs (Intel Xeon).", "Together these used 13 vCPU-minutes."]}}